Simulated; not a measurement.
{"material": "amorphous Ti₄₈Al₄₀Hf₁₂ oxide", "nominal_atomic_percent": {"Al": 14.29, "Hf": 4.29, "O": 64.29, "Ti": 17.14}, "how_its_cells_were_made": "The learned potential PET-MAD-S 1.6 cooled 6 melts of about 98 atoms (starting temperature 2900 to 3600 K) at 64 to 80 K/ps, with its pressure corrected to DFT's, to 45% of their starting temperature, and then to 300 K in a few ps. VASP, in r²SCAN+rVV10 without spin, then relaxed each glass's atoms and volume at 0 K. Springs kept the hot anions from pairing. So fast a quench leaves more disorder than a real glass has, and the composition may really crystallise or unmix.", "cell": "Number 3 of 6. One cell's values scatter about the glass's.", "atoms_in_the_cell": {"Al": 14, "Hf": 5, "O": 65, "Ti": 17}, "structure": {"method": "A learned potential's quench, last relaxed in r²SCAN+rVV10 by our DFT code.", "cubic_cell_side_angstrom": 10.454, "positions_angstrom": {"Al": [[6.71, 2.18, 8.81], [6.24, 0.01, 0.0], [0.94, 1.7, 7.41], [4.49, 10.03, 2.23], [5.05, 6.99, 1.97], [0.15, 0.63, 4.83], [3.62, 6.11, 4.12], [6.92, 3.29, 1.07], [6.05, 5.62, 5.86], [8.97, 5.69, 5.54], [7.91, 4.71, 8.41], [7.03, 7.64, 3.85], [9.04, 10.41, 9.87], [9.72, 8.14, 4.92]], "Hf": [[4.21, 7.98, 9.78], [3.48, 0.38, 8.09], [7.48, 0.26, 3.35], [2.99, 3.73, 6.05], [1.0, 8.6, 8.76]], "O": [[5.71, 1.89, 0.05], [5.83, 1.27, 4.09], [2.62, 1.88, 6.83], [6.43, 5.02, 7.44], [2.63, 6.87, 10.43], [5.54, 3.48, 2.2], [10.16, 3.21, 1.22], [7.41, 6.16, 4.82], [7.86, 1.95, 1.92], [5.55, 6.48, 0.25], [7.96, 2.84, 7.66], [8.61, 8.62, 3.63], [2.21, 5.11, 4.52], [10.13, 1.24, 10.22], [7.0, 8.76, 10.09], [3.78, 9.52, 3.72], [4.74, 10.04, 9.58], [5.55, 7.31, 6.27], [8.99, 9.97, 1.2], [6.2, 10.26, 1.8], [4.63, 4.9, 5.07], [8.8, 7.67, 6.39], [9.4, 9.18, 8.67], [0.4, 9.37, 5.37], [6.75, 3.85, 9.65], [0.59, 2.86, 8.64], [2.95, 8.82, 8.41], [6.85, 7.35, 2.12], [9.35, 4.1, 4.76], [10.22, 1.73, 6.12], [1.13, 1.17, 1.71], [1.33, 0.11, 8.05], [6.82, 3.48, 5.17], [9.17, 5.03, 7.14], [4.03, 4.01, 7.7], [6.93, 9.55, 7.31], [10.24, 6.49, 4.63], [9.27, 7.04, 0.89], [7.56, 0.76, 9.49], [1.0, 8.44, 2.9], [7.73, 6.63, 8.91], [4.4, 10.03, 6.36], [3.78, 1.14, 1.92], [0.66, 6.74, 8.24], [0.75, 8.89, 0.23], [5.54, 1.47, 7.61], [2.94, 7.61, 5.05], [6.38, 9.26, 4.56], [1.8, 0.53, 4.2], [9.51, 0.75, 3.48], [0.74, 5.43, 2.13], [9.31, 4.71, 9.53], [7.82, 1.01, 5.46], [1.3, 4.41, 6.78], [7.99, 4.74, 1.36], [0.97, 2.97, 3.77], [5.14, 7.16, 3.79], [3.63, 5.91, 2.34], [4.46, 6.59, 8.39], [3.61, 2.7, 4.3], [1.21, 4.62, 10.13], [2.88, 1.79, 9.76], [2.46, 3.28, 1.5], [4.3, 8.5, 1.34], [4.02, 4.35, 10.4]], "Ti": [[4.69, 8.48, 5.29], [2.27, 1.97, 3.01], [5.42, 3.03, 3.97], [2.55, 5.31, 0.84], [0.57, 4.79, 3.86], [1.1, 2.59, 10.4], [8.42, 2.78, 5.88], [7.33, 7.13, 0.3], [5.01, 4.99, 8.81], [9.74, 1.46, 1.69], [0.39, 4.94, 8.24], [4.0, 2.51, 0.59], [6.19, 0.36, 6.26], [2.04, 9.07, 4.19], [9.68, 5.01, 0.84], [10.13, 8.51, 1.59], [7.99, 8.2, 7.91]]}}, "density": {"method": "The volume that VASP's r²SCAN+rVV10 gave after the learned potential's quench.", "known_error": "It was 4% from the measured density (root mean square) in 45 oxide glasses and dense films.", "g_per_cm3": 4.54}, "thermal_conductivity": {"method": "Calculated by the harmonic theory of Allen and Feldman, in r²SCAN+rVV10 without spin, by our plane-wave PAW DFT code. That relaxed the cell's atoms again at its volume, to 0.003 eV/Å, and found its force constants by perturbation theory, at 500 eV and Γ. They were interpolated to 4×4×4 wavevectors, with the long-ranged forces of the Born charges. A mode's diffusivity sums its couplings to the others by the heat flux, and we gave that sum's delta function a Gaussian's standard deviation of 1.3 meV, which is four spacings of the lower half of the modes. The modes have Bose–Einstein statistics, and the structure is frozen at every temperature. Anharmonicity, the long free paths of sound waves, any electrons' heat and a film's interfaces are left out.", "known_error": "It usually reads low, and it failed its check on films. For about 55 bulk oxide glasses at room temperature, it gave a median 0.8 of the measured value, and 0.65 to 1.1 for eight in ten. About a quarter of those were measured as diffusivities, which we multiplied by our own heat capacities. For 19 oxide and nitride films the median was 0.8 too, but that range was 0.5 to 1.6, and it predicted the changes between one laboratory's films no better than assuming none. In–Zn and In–Ga–Zn oxides read 0.45 to 0.75, and no oxide of Hf or Zr could be checked. Other temperatures are nearly unchecked, and the cold values can be much lower still, as Si₃N₄'s was at 100 K.", "cautions": ["Some of these results are doubtful; see the notes after them."], "at_300_k_w_per_m_k": 1.19, "along_x_y_and_z_at_300_k_w_per_m_k": [1.21, 1.28, 1.09], "by_temperature_w_per_m_k": {"100 K": 0.518, "150 K": 0.765, "200 K": 0.952, "250 K": 1.09, "300 K": 1.19, "400 K": 1.32, "500 K": 1.4, "600 K": 1.45}, "notes_on_the_results": {"cautions": ["In this cell, some interpolated modes away from Γ are imaginary, and are left out.", "In this cell, halving or doubling the Gaussian changes the value at 100 K by 14%."]}}, "dielectric_response": {"method": "Perturbation theory in r²SCAN+rVV10 by our DFT code, on a shifted 2×2×2 mesh, with the ions' part from the harmonic modes at Γ. One soft mode can dominate that part in a cell.", "known_error": "These weren't themselves checked against measurements. In 356 oxide cells both constants were a median 2% above those of a method in VASP, whose static constant erred by about 25% against measured oxides. That one was 1.6 to 1.8 times too high for five of nine films with much La or Zr, and only 0.4 to 0.6 of the four highest measured constants, those of Nb₂O₅, SrTa₂O₆, LaLuO₃ and a bismuth borate.", "electronic_dielectric_constant": 4.3, "static_dielectric_constant": 19.5, "mean_born_charges_e": {"Al": 3.13, "Hf": 5.19, "O": -2.32, "Ti": 4.76}}, "run_times": ["r²SCAN+rVV10 relaxation, perturbation theory with a field and Allen–Feldman sums in our DFT code (101 atoms): 477 s on 16 vCPUs (AMD EPYC)."]}